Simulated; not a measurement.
{"formula": "BaMoF7", "space_group": "P2_1/c", "property": "orbital make-up of the electronic states", "method": {"name": "r²SCAN+U (U = 2.7 eV on Mo), with Löwdin's projections of the states", "program": "our DFT code", "known_error": "In our tests on eleven compounds of Cr to Ni, VASP's U, which acts on other orbitals than our DFT code's, gave the d states 1 to 9 points more of the valence edge, in one made the lowest empty state another band's, and moved the d states' centre up by up to 0.4 eV and the anion's p down by up to 0.6 in the five where those were compared, while another choice of orbitals often changes a share by 10 to 60% of itself."}, "notes": ["Our DFT code projects the states on free atoms' orbitals, made orthogonal by Löwdin's method, and our own script averages over energy, so counts and shares are approximate.", "A shell's centre is the mean energy of the middle 80% of its filled states, over all its element's atoms, and its marks are the means around their 10% and 90% points. Its count includes its share of the bonds, so a formally empty shell has one too.", "What a shell has below the lowest energy that is counted, as in the 2s bands of N, O and F, is left out, so its count can be short.", "Energies are from the valence-band top, and states are counted down to −12 eV, or −17 for Ba 5p. A shell may have gaps between its marks, so its centre is a mean and needn't be a level. Weight in a distant band can pull a mark far out, and the centre too.", "The U lowers the filled states of the shell that it acts on and raises the empty ones, so these figures depend on its size.", "The shares of the highest filled and the lowest empty state are means over any states that are degenerate with them. Those within 0.3 eV can differ, since a flatter band nearby can outweigh that state.", "The rest of the states lies in shells that aren't named, such as most elements' outer s, or in no orbital, as between the atoms. Most metals' empty p shells aren't projected on, so their neighbours' counts and shares take in part of that weight.", "The empty d shell of Ba is projected on for the shares, and not for the counts.", "The d shell of Ba is wide enough to take in part of the neighbours' states, so its weight in the filled states can be too high.", "These states are calculated without spin–orbit coupling, which would split Ba 5p.", "The remaining notes are on the crystal's structure and ground state.", "The gap in r²SCAN+U may be too narrow, but a U on Mo or W can also open a gap in a crystal that is really a metal.", "r²SCAN+U can choose the wrong magnetic order, or give one to a crystal that really has none.", "A U can give moments to a compound with one d electron that really has none, as it does the metal SrVO₃, and VO₂, whose ions really pair."], "caution": "The crystal's structure or ground state is in some doubt; see the notes after the results.", "structure": {"cell": {"a": 5.437, "b": 9.92, "c": 10.207, "beta": 92.18}, "sites": [["Ba", "4e", 0.1938, 0.1719, 0.0075], ["Mo", "4e", 0.3323, 0.6038, 0.1848], ["F", "4e", 0.0525, 0.6943, 0.2411], ["F", "4e", 0.1134, 0.54, 0.6187], ["F", "4e", 0.179, 0.0552, 0.6254], ["F", "4e", 0.2702, 0.6971, 0.022], ["F", "4e", 0.3805, 0.0332, 0.3776], ["F", "4e", 0.3853, 0.5426, 0.3621], ["F", "4e", 0.4668, 0.2454, 0.7622]], "relaxed_in": "r²SCAN+U (U = 2.7 eV on Mo)", "starting_structure": "a calculated one from the Materials Project"}, "values": {"filled_shells": {"Ba 5p": {"electrons_per_atom": 5.9, "centre_eV": -10.0, "lower_mark_eV": -10.2, "upper_mark_eV": -8.9}, "Mo 4d": {"electrons_per_atom": 3.1, "centre_eV": -5.36, "lower_mark_eV": -6.7, "upper_mark_eV": -0.1}, "F 2p": {"electrons_per_atom": 5.6, "centre_eV": -3.86, "lower_mark_eV": -6.1, "upper_mark_eV": -1.2}}, "shares_within_0.3_eV_of_the_valence_band_top_percent": {"Mo 4d": 52, "F 2p": 45, "Ba 5d": 1, "the rest": 3}, "shares_within_0.3_eV_of_the_conduction_band_bottom_percent": {"Mo 4d": 68, "F 2p": 27, "Ba 5d": 1, "the rest": 4}, "shares_of_the_highest_filled_state_percent": {"Mo 4d": 51, "F 2p": 46, "the rest": 3}, "shares_of_the_lowest_empty_state_percent": {"Mo 4d": 69, "F 2p": 25, "Ba 5d": 2, "the rest": 4}, "other_spins_edge_below_the_valence_band_top_eV": 0.56, "other_spins_edge_above_the_conduction_band_bottom_eV": 0.55, "top_and_bottom_have_opposite_spins": false}, "ground_state": {"method": "r²SCAN+U", "program": "our DFT code", "energy_above_hull_meV_per_atom": 81, "magnetic_order": "ferromagnetic", "kind_of_order_is_decided_in_this_method": false}, "notes_on_the_results": {"notes": ["The highest energy at which Ba 5p holds most of the states is −9.77 eV, and the next band begins 2.80 eV above that.", "The remaining notes are on the crystal's structure and ground state.", "The crystal lies 81 meV per atom above another structure of this formula, one built by analogy with a form of SrTaF₇, in space group P2_1/m.", "The magnetic order is undecided, since the lowest states are too close to rank with confidence.", "The electrons with a U may settle in several states, and this is the lowest that a search found in this cell."]}, "run_times": {"this_property": ["Our DFT code, r²SCAN+U single point with density of states, 2 runs (36 atoms, 45 k-points, 360-point k-mesh for the density of states, spin-polarised): 6.4 to 13 min each on 16 vCPUs (AMD EPYC).", "Of these, the runs added for the analysis of the shells (methods run: r²SCAN+U) used 1.7 vCPU-hours.", "Of these, the runs added for the analysis of the band edges (methods run: r²SCAN+U) used 3.5 vCPU-hours.", "A calculation may also rest on runs that weren't added for it."]}}